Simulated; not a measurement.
{"formula": "Be2SnSiAs4", "space_group": "I-4", "property": "point defect", "of": {"defect": "Be vacancy", "site": ["Be", "2c", 0, 0.5, 0.25]}, "method": {"name": "r²SCAN supercell at one k-point, searched from several starting structures in PBEsol, corrected for its size, and set against HSE06's band edges", "program": "VASP 6.6.1, with our DFT code for the band edges and the permittivity, and pydefect 0.10.1 for the correction"}, "notes": ["The remaining notes are on the crystal's structure and ground state.", "With spin–orbit coupling a gap in r²SCAN is usually too narrow, so it needn't be nearer the real one than the gap without."], "caution": "Some of these results are doubtful; see the notes after them.", "structure": {"cell": {"a": 5.475, "c": 10.974}, "sites": [["Be", "2a", 0, 0, 0], ["Be", "2c", 0, 0.5, 0.25], ["Sn", "2b", 0, 0, 0.5], ["Si", "2d", 0, 0.5, 0.75], ["As", "8g", 0.2164, 0.23, 0.1322]], "relaxed_in": "r²SCAN", "starting_structure": "a calculated one from the Open Quantum Materials Database"}, "values": {"host_band_gap_eV": 1.31, "stable_charges": [2, 0, -2], "further_charges_may_be_stable": true, "transition_levels": [{"charges": "+2/0", "above_valence_band_eV": 0.05, "below_conduction_band_eV": 1.27}, {"charges": "0/-2", "above_valence_band_eV": 0.38, "below_conduction_band_eV": 0.93}], "formation_energy_with_fermi_level_at_valence_band_top_eV": {"+2": 1.91, "+1": 2.03, "0": 2.01, "-1": 2.43, "-2": 2.77}, "formation_energy_with_fermi_level_in_mid_gap_eV": 1.46, "growth_for_these_energies": {"favours_the_defect": "most", "chemical_potentials_from_elements_at_0_K_eV": {"Be": -0.84}, "in_equilibrium_with": ["the phases into which the crystal would decompose, in its place", "solid BeSiAs₂ from the Materials Project", "solid SiAs₂ from the Materials Project"]}, "opposite_growth": {"chemical_potentials_from_elements_at_0_K_eV": {"Be": 0.0}, "in_equilibrium_with": ["the phases into which the crystal would decompose, in its place", "elemental Be"], "adds_to_formation_energy_eV": 0.84}, "capture_of_a_carrier": {"charge_before": 0, "captures": "electron", "zero_phonon_line_eV": 0.89, "relaxation_energy_eV": 0.89, "mean_phonon_energy_meV": 14, "huang_rhys_factor": 63.1, "classical_barrier_to_nonradiative_capture_eV": 0.0, "emission_peak_if_radiative_eV": null, "emission_width_at_300_K_eV": null}}, "ground_state": {"method": "r²SCAN", "program": "our DFT code", "energy_above_hull_meV_per_atom": 14, "magnetic_order": "none"}, "notes_on_the_results": {"notes": ["Charges from +2 to −2 were calculated, in a supercell of 48 atoms whose images lie 10.2 Å apart. There, at one mean-value k-point, away from Γ, VASP relaxed 26 defect structures with PBEsol, and then, with r²SCAN, the best at each charge that the defect held. A relaxation stops, often at its first step in the second functional, once it is predicted to gain under 4 meV more in the first or 8 meV in the second, and that gain is counted. One that runs out of steps may have up to 50 meV left. The size correction (after Kumagai and Oba) uses a static permittivity of 12.0 to 12.1 by axis. Of two sites it is on the one that is lowest at a charge of −2, by 0.06 eV in PBEsol. Its other charges were started only there, and on another site its levels may differ.", "Aligned by the mean electrostatic potential, HSE06's valence-band top lies 0.21 eV below r²SCAN's, and its conduction-band bottom 0.15 eV above r²SCAN's, whose gap is 0.95 eV with the supercell's settings. These values leave out spin–orbit coupling, which narrows the ground state's gap by 0.10 eV. Unless it is said below, a deep level stays put while those edges move, so its depth changes by that edge's shift.", "The level (+2/0) takes more than one electron at once, but there the charge +1 lies 0.07 eV higher, so near that a negative U isn't shown. The level (0/−2) takes more than one electron at once, but there the charge −1 lies 0.04 eV higher, so near that a negative U isn't shown.", "At a charge of −2, its 4 nearest As (at first 2.29 Å away) move about 0.05 Å inwards. At a charge of 0, one As atom nearby moves 1.0 Å towards the site, and then has 1 Si at 2.52 Å, 1 As at 2.65 Å and 1 Sn at 2.74 Å. At a charge of +2, one As atom nearby moves 2.1 Å, into the empty site, and then has 3 As at 2.46 to 2.50 Å.", "These energies put the crystal 14 meV per atom above its competing phases of other formulas, which is within the functional's error, so it is taken as level with them, which narrows the chemical potentials' range or fixes them.", "At a charge of 0 the defect can capture an electron from the conduction-band bottom, which frees 0.89 eV. The atoms then move, by 9.0 amu^½ Å in mass-weighted distance, and give 0.89 eV to phonons, so the emission peaks at 0.01 eV. By the forces that set off that motion, the phonons' mean energy is 14 meV, and so the Huang–Rhys factor is 63. That makes the band 0.26 eV wide at half its height in the cold, and 0.51 eV at 300 K. The two states' parabolas cross 0.00 eV up, which is the classical barrier to capture without light. Any error in HSE06's gap passes into these energies. This capture is at the level (0/−1), 0.42 eV above the valence-band top and 0.89 eV below the conduction-band bottom. That isn't among the levels above, since the state at a charge of −1 misses being stable by 0.04 eV where it comes nearest. In that state, with one unpaired electron and 42% of the atoms' spin on two As, its 4 nearest As (at first 2.29 Å away) move about 0.05 Å inwards. Stiff modes rule the phonons' mean energy, so the Huang–Rhys factor is a lower bound. By these energies so much of what the capture frees goes to phonons that it would hardly give light, so its peak and width are only for information. In our tests in GaN, this method's emission peaks were 0.15 to 0.9 eV too low.", "At a charge of 0 or above, the vacancy's holes can bond the anions around it in many ways. So further starting structures brought those anions together, or moved one towards the empty site. The most promising new structures, if any, were also relaxed in r²SCAN, and count where it finds them clearly lower. A still lower one isn't ruled out. That near the valence-band top, and at so high a charge, (+2/0) may not lie in the gap at all, given the error of the correction for the cell's size.", "The level (+2/0) lies inside r²SCAN's own valence band, and would leave the gap if it moved with that edge to HSE06's. At a charge of +2 it has in effect become As on Be's site beside a vacancy of As. No barrier to that change was calculated, so a plain vacancy may persist, with other levels. Only the nearest neighbours are listed, so longer bonds may be left out.", "The remaining notes are on the crystal's structure and ground state.", "At its size, the gap in r²SCAN is typically 20 to 40% too narrow, by our tests, and can be under half the real one."], "on_the_method": {"known_error": "This sort of defect wasn't checked systematically, but donors' levels deeper than 0.1 eV were 0.4 eV from measured ones on average, and anion vacancies' 0.6 eV; formation energies were 0.5 eV off for Schottky and Frenkel pairs, nearly all in halides, and a like calculation of neutral oxygen vacancies was 0.8 eV off."}}, "run_times": {"this_property": ["Our DFT code, r²SCAN single point (8 atoms, 75 k-points): 7 s on 4 vCPUs (AMD EPYC).", "Our DFT code, HSE06 single point with band energies (8 atoms, 5×5×5 k-mesh, bands at 4 k-points): 92 s on 16 vCPUs (AMD EPYC).", "Our DFT code, r²SCAN single point with band energies (8 atoms, 128 k-points, bands at 4 k-points): 9 s on 4 vCPUs (AMD EPYC).", "Our DFT code, r²SCAN DFPT Γ-point phonons, permittivity and Born charges with their ground state (8 atoms, 128 k-points, 432-point k-mesh for the density and further k-points of its own for the field's response): 82 s on 16 vCPUs (AMD EPYC).", "pydefect, finite-size charge corrections, 28 runs: 2 to 3 s each on 4 vCPUs, summing to 57 s.", "Its runs, timed or not, include those on the perfect crystal, and any on an element, but not those behind its hull of competing phases."]}}